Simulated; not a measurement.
{"formula": "Ba4AgAu3", "space_group": "Pmm2", "property": "optical response and colour of a metal", "method": {"name": "r²SCAN", "program": "dft", "known_error": "In our tests on 21 metals, its reflectance near 633 nm missed the measured one by 4 percentage points in the median, but by 19 to 28 in copper, TiN and AuAl₂, and in an earlier test by 38 in VN."}, "notes": ["The spectrum is that of independent particles, without local fields or spin–orbit coupling. The free electrons' damping isn't calculated, but taken as 0.1 eV. The transitions between bands are smeared by 0.1 eV, and their lifetimes, which would smooth peaks and dips, are left out.", "A reflectance is a flat surface's at normal incidence, and the colour is that of its mirror reflection in daylight. They and ε are means over polarisations. The film is free-standing and has that mean ε, and the sunlight is AM1.5G. The sphere is far smaller than the wavelength, and a value for a range is a mean over photon energy.", "r²SCAN puts the filled d bands of Au too high, so any transitions from them begin too low, in a true metal by some tenths of an eV.", "The lowest plasmon is taken as the first energy at which ε₁ rises through zero with an ε₂ under 2, or under 5 if that zero is sharp. The strongest peak of energy loss can lie far higher."], "values": {"unscreened_plasma_energy_of_free_electrons_eV": 3.78, "least_unscreened_plasma_energy_over_polarisations_eV": 2.9, "polarisation_of_plasmon_and_onset": "along b", "lowest_plasmon_eV": 7.2, "interband_onset_eV": null, "reflectance_percent": {"450 nm": 36, "550 nm": 41, "633 nm": 51, "650 nm": 54}, "permittivity_at_633_nm": {"ε1": -3.9, "ε2": 6.8}, "interband_ε2": {"0.5 eV": 26, "0.75 eV": 22, "1 eV": 18, "1.25 eV": 18, "1.5 eV": 13, "2 eV": 6.4, "3 eV": 4.8, "5 eV": 4.3}, "plasmonic_quality_−ε1/ε2_at_633_nm": 0.57, "colour_CIELAB": {"L*": 71, "a*": 6, "b*": 8, "C*": 10}, "sunlight_absorbed_by_an_opaque_piece_percent": 46, "daylight_through_a_10_nm_film_percent": 54, "width_of_hyperbolic_range_eV": 0.0, "absorption_of_a_small_sphere_in_water_um2_per_um3": {"400 to 700 nm": 37, "700 to 1350 nm": 9.4}, "mean_interband_ε2_from_800_to_2500_nm": 19}, "structure": {"cell": {"a": 4.525, "b": 4.935, "c": 12.284}, "sites": [["Ba", "1a", 0, 0, 0], ["Ba", "1b", 0, 0.5, 0.2649], ["Ba", "1c", 0.5, 0, 0.4893], ["Ba", "1d", 0.5, 0.5, 0.7681], ["Ag", "1a", 0, 0, 0.6994], ["Au", "1b", 0, 0.5, 0.5565], ["Au", "1c", 0.5, 0, 0.2101], ["Au", "1d", 0.5, 0.5, 0.0514]], "relaxed_in": "r²SCAN", "starting_structure": "a calculated one from the Alexandria database"}, "ground_state": {"method": "r²SCAN", "program": "dft", "energy_above_hull_meV_per_atom": 3, "magnetic_order": "none"}, "notes_on_the_results": {"notes": ["The free electrons' plasma energy is 3.78 eV (3.7 along a, 4.5 along b and 2.9 along c). The plasmon is given for light polarised along b, where the crystal conducts best. That polarisation's ε₁ first rises through zero at 3.24 eV, but with an ε₂ of 4.6 that is too damped to count as a plasmon. With such a loss a zero counts only if its width is under a fifth of its energy, and this one's width is 1.68 eV. The lowest zero that is sharp, or has little loss, is the plasmon at 7.20 eV. By axis, the lowest plasmons are: 7.60 eV (a zero at 3.01 eV is too damped) along a, 7.20 eV (a zero at 3.24 eV is too damped) along b and 7.28 eV (a zero at 2.28 eV is too damped) along c.", "Up to 8 eV, the mean ε₂ of the transitions between bands has a local peak of 6.0 at 4.6 eV. For light polarised along b, the ε₂ of the transitions between bands is already over 1 at 0.3 eV, the lowest energy that is looked at, so no onset is given. A clear window, in which it stays under 1 just above the plasmon, is looked for only where the plasmon lies under 5 eV.", "At 633 nm, depending on the polarisation, it reflects 56% along a, 48% along b and 50% along c, a contrast of 8 points.", "Between 0.5 and 5 eV, a small sphere of it in water absorbs with its most prominent peak at 2.86 eV, where its cross-section for each volume is 44 μm² per μm³ and ε is −0.74 + 3.5i for the polarisation that absorbs most. By 5 eV that cross-section has risen further, to 74. The sphere's plasmon needs ε₁ near −3.5 and a small ε₂.", "From 4.59 eV to 5.59 eV, ε₁ is negative for one polarisation and positive for another, and that is the widest of several such stretches. But to count as hyperbolic it has to be larger in size than ε₂ in both, and no such range is 0.05 eV wide. Within that stretch it comes nearest at 4.91 eV, where ε is 1.2 + 4.8i along a, −1.0 + 4.3i along b and −0.52 + 4.8i along c."]}, "run_times": {"this_property": ["r²SCAN single point with independent-particle optics (8 atoms, 240 k-points, 120-point k-mesh for the optics, 153 bands, k·p interpolation between the k-points): 3.7 min on 4 vCPUs (Intel Xeon)."]}}